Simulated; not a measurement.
{"step": "CH3I* → CH3* + I*", "face": "CsCl-type RuSi(110)", "about": "Part of a network of reactions for the thermal atomic layer deposition of RuSi on itself. The slab was cut from the crystal at rev-vdW-DF2's lattice (a = 2.931 Å), and is 6.3 Å thick, with its lowest 50% of atoms held and Ru and Si outermost. In rev-vdW-DF2 it had the lowest surface energy of 8 endings of 5 low-index faces that aren't polar, each in its smallest cell, at chemical potentials midway between those of the film's equilibria with its two neighbouring solids. In rev-vdW-DF2's tests of this slab with Cl, CO and an adatom, a finer k-mesh than the energies' moved an energy of adsorption by up to 0.03 eV (1.5%), a wider cell (where the site was the same) by 0.02 eV (1.1%), and more held layers by 0.04 eV (2.2%), where the percentages are of those energies' mean size. The film is taken to be this form of the crystal, though it may grow in another, or be amorphous.", "method": "Plane-wave PAW DFT in our DFT code. rev-vdW-DF2 made the structures and vibrations, from starts that learned potentials proposed, and r²SCAN+rVV10, optB88-vdW and RPBE are single points on those structures. optB88-vdW is close kin to rev-vdW-DF2, so their agreement shows little, and RPBE has no dispersion, so it binds large fragments too weakly. A star marks what is adsorbed. Each fragment is alone in its cell on a clean face, where a film that grows is crowded and rough. Energies are electronic, with no zero-point energy unless they say so. The slab is Ru32Si32, with its lowest 32 atoms held, in a cell of 0.97 nm² by 25 Å, with a dipole correction. Its k-mesh is 2×2 shifted for structures and 3×3 for energies, which are extrapolated from a Gaussian smearing of 0.2 eV. Each energy had a search for lower electronic states. rev-vdW-DF2's also tested for a magnet, and the other methods have spin only where it found one. Wavenumbers are with the slab held still, so by the reduced mass the stretch of a bond to one of its atoms is too low, by up to about half where that atom is much the lighter. Reactants and products are each at their lowest found, and apart, from runs that aren't among those timed here. Free molecules and solids were relaxed in rev-vdW-DF2 too, in cells and meshes of their own, and each method has one cutoff for them and the slab. Atoms count as bonded within 1.22 times the sum of their covalent radii plus 0.1 Å, and hollows of different stacking aren't told apart.", "search": "The learned potential PET-MAD began 18 scans and 40 guesses with the bonds half made, and refined the lowest, which it also tried at 24 other places. Another learned potential climbed from 32 copies of the lowest tops. DFT tried 4 of the lowest paths, and a lower one may exist. Moves between sites and conformers are taken to be faster than the step. One calculator jumped between all these structures, which is the likely cause of any warning on its trajectory's energy.", "known_errors": ["Against 15 barriers of small molecules on Ru, Rh, Ir and NiAl, derived from measurements (three are those of functionals that match molecular beams, one of them RPBE), the mean absolute error was 0.41 eV (46% of the mean size) in rev-vdW-DF2, 0.50 (55%) in r²SCAN+rVV10, 0.35 (39%) in optB88-vdW and 0.16 (18%) in RPBE. On average rev-vdW-DF2 put the 7 from the gas 0.56 eV (77%) too low, the 5 splittings on the surface 0.29 eV (31%) too low and the 3 recombinations 0.28 eV (22%) too high. In rev-vdW-DF2, 29 differences between them of over 0.2 eV (0.87 on average) were 58% off, and 86% had the right sign. So rev-vdW-DF2 missed our pass mark (0.2 eV and 25%, with differences under 50% off and 85% right in sign). RPBE met it. Trends between faces are barely tested. No measured case had a halogen, a precursor or a large ligand, or was on Mo or a silicide.", "A random 162 steps were searched again on PET-MAD alone, about three times as hard and from another seed. In rev-vdW-DF2 its top was over 0.1 eV lower (about 14% of a typical barrier) in 24, and that much higher in 11. Only 10 of the lower ones were converged saddles that lead to the products, and those were at most 0.5 eV lower.", "As a test of the program alone, VASP made r²SCAN+rVV10 single points on the same structures for 1099 steps of smaller fragments without spin. Its barriers differed from our DFT code's by a mean 0.004 eV (0.6% of their mean size), and by at most 0.03."], "outcome": "The top is a saddle that was converged on DFT's forces, with a negative curvature along its mode. DFT relaxations from its two sides gave the structures before and after it. Those could stop at 0.05 eV/Å, so either may be a shelf and no true minimum.", "top_above_the_reactants_eV": {"rev-vdW-DF2": 0.87, "r²SCAN+rVV10": 0.96, "optB88-vdW": 0.87, "RPBE": 1.05, "range": "0.18 eV, 19% of their mean size (0.09 eV without RPBE)"}, "top_above_the_free_molecule_eV": {"rev-vdW-DF2": 0.03, "r²SCAN+rVV10": 0.01, "optB88-vdW": 0.03, "RPBE": 0.9, "range": "0.89 eV, 367% of their mean size (0.02 eV without RPBE)", "signs": "too near zero to tell"}, "reaction_energy_eV": {"rev-vdW-DF2": -0.8, "r²SCAN+rVV10": -0.81, "optB88-vdW": -0.77, "RPBE": -0.64, "range": "0.17 eV, 23% of their mean size (0.04 eV without RPBE)", "signs": "agree"}, "rates": {"about": "By transition-state theory, at kT/h over the highest in free energy of the top and the two sides, with no tunnelling, diffusion or count of equivalent paths. Where two fragments meet, a constant is per site, and is to be multiplied by both coverages. The adsorbate's atoms vibrate harmonically on a rigid slab, with imaginary modes and those under 50 cm⁻¹ raised to that, which understates the entropy of what is loosely bound.", "°C": [200, 300, 400], "forward": {"rev-vdW-DF2_zero_point_change_to_the_top_eV": -0.07, "rev-vdW-DF2_prefactor_over_the_top_at_300_°C_per_s": "2.1e+12", "log10_rate_constant_per_s": {"rev-vdW-DF2": [3.7, 5.3, 6.3], "r²SCAN+rVV10": [2.8, 4.5, 5.7], "optB88-vdW": [3.8, 5.3, 6.4], "RPBE": [1.8, 3.7, 5.0], "range": [2.0, 1.6, 1.4], "range_without_RPBE": [1.0, 0.8, 0.7]}}, "backward": {"rev-vdW-DF2_zero_point_change_to_the_top_eV": -0.04, "rev-vdW-DF2_prefactor_over_the_top_at_300_°C_per_s": "1.9e+12", "log10_rate_constant_per_s": {"rev-vdW-DF2": [-5.2, -2.1, 0.1], "r²SCAN+rVV10": [-6.2, -3.0, -0.7], "optB88-vdW": [-4.9, -1.8, 0.3], "RPBE": [-5.3, -2.2, 0.0], "range": [1.3, 1.2, 1.0], "range_without_RPBE": [1.3, 1.2, 1.0]}}, "from_the_gas": {"about": "Of an ideal gas that is trapped at every collision, and then either leaves or takes this step, on 15 sites a nm².", "collisions_per_site_and_s_at_10_Pa": [6800.0, 6200.0, 5700.0], "log10_chance_per_collision": {"rev-vdW-DF2": [-3.3, -3.2, -3.0], "r²SCAN+rVV10": [-3.1, -3.0, -2.9], "optB88-vdW": [-3.3, -3.2, -3.0], "RPBE": [-12.6, -10.8, -9.5], "range": [9.5, 7.8, 6.6], "range_without_RPBE": [0.2, 0.2, 0.1]}}}, "in_rev-vdW-DF2": {"apart": {"CH3I*": "I to 1 Ru", "CH3*": "C to 1 Ru", "I*": "I to 2 Ru"}, "along_the_path": {"before": {"eV_against_the_top_on_the_structures_mesh": -0.83, "parting_C1–I5_Å": 2.17, "bonded": "I to 1 Ru"}, "top": {"eV_against_the_top_on_the_structures_mesh": 0.0, "parting_C1–I5_Å": 2.73, "bonded": "I to 1 Ru"}, "after": {"eV_against_the_top_on_the_structures_mesh": -1.66, "parting_C1–I5_Å": 4.51, "bonded": "C to 1 Ru; I to 2 Ru"}}, "at_the_top": {"bonds_to_the_slab_Å": {"I5–Ru(s)": [2.75]}, "own_bonds_Å": {"C1–H2": 1.09, "C1–H3": 1.08, "C1–H4": 1.09}, "bader_charge_e": -0.12, "bader_charges_e": {"C1": -0.18, "H2": 0.07, "H3": 0.07, "H4": 0.06, "I5": -0.14}, "work_function_eV": {"clean": 5.14, "with_it": 4.86}, "d_band_centre_of_the_bonded_atoms_when_clean_eV": -1.33, "largest_move_of_a_slab_atom_Å": 0.1, "wavenumbers_cm-1": "399i 29 42 103 111 204 246 578 720 757 1292 1364 2940 3102 3219", "structure_Å": "C1 0.00 0.00 2.55; H2 0.61 0.39 3.37; H3 -0.95 0.47 2.36; H4 0.49 -0.70 1.87; I5 -1.43 -2.32 2.70; Ru(s) -1.35 -2.26 -0.05"}}, "notes": ["No barrier was sought between the gas and its adsorbed state."], "run_times": ["a search for a fragment's poses with the learned potential PET-MAD (69 atoms): 112 s on 16 vCPUs (AMD EPYC).", "a search for a step's saddles with the learned potential PET-MAD (69 atoms): 750 s on 16 vCPUs (Intel Xeon).", "rev-vdW-DF2 search for a saddle and its ends in our DFT code, with the learned potential PET-MAD choosing the steps, 2 runs (69 atoms): 313 to 596 s each on 16 vCPUs (AMD EPYC).", "rev-vdW-DF2 relaxation of a slab in our DFT code (64 atoms): 22 s on 16 vCPUs (AMD EPYC).", "rev-vdW-DF2 single point on a slab in our DFT code, with a search for lower electronic states, 3 runs (64 to 69 atoms): 13 to 171 s each on 16 vCPUs (AMD EPYC).", "r²SCAN+rVV10 single point on a slab in our DFT code, with a search for lower electronic states, 2 runs (64 to 69 atoms): 77 to 79 s each on 16 vCPUs (AMD EPYC).", "optB88-vdW single point on a slab in our DFT code, with a search for lower electronic states, 2 runs (64 to 69 atoms): 22 to 66 s each on 16 vCPUs (AMD EPYC).", "RPBE single point on a slab in our DFT code, with a search for lower electronic states, 2 runs (64 to 69 atoms): 19 to 23 s each on 16 vCPUs (AMD EPYC).", "searches for saddles and their ends with a learned potential, and not DFT (69 atoms): 19 s on one shared H100.", "rev-vdW-DF2 force constants of an adsorbate by finite differences in our DFT code (69 atoms): 441 s on 16 vCPUs (Intel Xeon)."]}